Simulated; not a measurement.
{"formula": "Ca2MgZn3Ge4", "space_group": "P-4m2", "property": "orbital make-up of the electronic states", "method": {"name": "r²SCAN, with Löwdin's projections of the states", "program": "our DFT code", "known_error": "In our tests on 61 crystals, our DFT code and VASP agreed within 0.05 eV on a centre and 1 point on a share nine times in ten, but another choice of orbitals often changes a share by 10 to 60% of itself, and typically moves a centre by 0.1 eV, or by 0.3 for an early metal's d and 0.7 for a metal's p."}, "notes": ["Our DFT code projects the states on free atoms' orbitals, made orthogonal by Löwdin's method, and our own script averages over energy, so counts and shares are approximate.", "A shell's centre is the mean energy of the middle 80% of its filled states, over all its element's atoms, and its marks are the means around their 10% and 90% points. Its count includes its share of the bonds, so a formally empty shell has one too.", "In our tests against measurement (in arXiv:1505.05245 and arXiv:2007.11150), r²SCAN put the d states of Zn and Cd 1.6 to 3.2 eV too high.", "Energies are from the Fermi level, and states are counted down to −17 eV. A shell may have gaps between its marks, so its centre is a mean and needn't be a level. Weight in a distant band can pull a mark far out, and the centre too.", "Densities of states are of both spins, and are converged to about 5%, except beside narrow peaks and in dips. Those at the Fermi level are averaged over about 0.1 eV, so beside a steep edge they take in its tail.", "The rest of the states lies in shells that aren't named, such as most elements' outer s, or in no orbital, as between the atoms. Most metals' empty p shells aren't projected on, so their neighbours' counts and shares take in part of that weight.", "The empty d shell of Ca is projected on for the shares, and not for the counts.", "The d shell of Ca is wide enough to take in part of the neighbours' states, so its weight at the Fermi level can be too high."], "structure": {"cell": {"a": 4.282, "c": 10.803}, "sites": [["Ca", "2g", 0, 0.5, 0.2581], ["Mg", "1a", 0, 0, 0], ["Zn", "1b", 0.5, 0.5, 0], ["Zn", "2g", 0, 0.5, 0.6331], ["Ge", "1c", 0.5, 0.5, 0.5], ["Ge", "1d", 0, 0, 0.5], ["Ge", "2g", 0, 0.5, 0.8566]], "relaxed_in": "r²SCAN", "starting_structure": "a calculated one from the Alexandria database"}, "values": {"filled_shells": {"Zn 3d": {"electrons_per_atom": 10.0, "centre_eV": -7.88, "lower_mark_eV": -8.3, "upper_mark_eV": -7.5}, "Ge 4s": {"electrons_per_atom": 1.7, "centre_eV": -8.65, "lower_mark_eV": -10.9, "upper_mark_eV": -3.6}, "Ge 4p": {"electrons_per_atom": 3.9, "centre_eV": -2.92, "lower_mark_eV": -6.7, "upper_mark_eV": -0.9}}, "states_at_the_fermi_level_per_eV_per_atom": 0.2, "mean_states_per_eV_per_atom_in_ranges_from_the_fermi_level": {"−1.5 to 0 eV": 0.29, "−0.3 to 0 eV": 0.16, "0 to 0.3 eV": 0.17, "0 to 1.5 eV": 0.27}, "shares_at_the_fermi_level_percent": {"Ge 4p": 68, "Ca 3d": 14, "Ge 4s": 8, "Zn 3d": 2, "the rest": 8}, "states_at_the_fermi_level_per_eV_per_atom_of_its_element": {"Ca 3d": 0.14, "Zn 3d": 0.013, "Ge 4s": 0.038, "Ge 4p": 0.35}}, "ground_state": {"method": "r²SCAN", "program": "our DFT code", "energy_above_hull_meV_per_atom": 28, "magnetic_order": "none"}, "notes_on_the_results": {"notes": ["Within 1.5 eV of the Fermi level the density of states, per eV and atom and averaged over about 0.1 eV, is highest (0.54) at +1.35 eV. Within 1.5 eV of the Fermi level it is lowest (0.11) at +0.45 eV."]}, "run_times": {"this_property": ["Our DFT code, r²SCAN single point with density of states, 2 runs (10 atoms, 256 k-points, 1,350-point k-mesh for the density of states): 27 to 29 s each on 16 vCPUs (AMD EPYC).", "Of these, the runs added for the analysis of the shells (methods run: r²SCAN) used 7.7 vCPU-minutes.", "Of these, the runs added for the analysis of the Fermi level (methods run: r²SCAN) used 7.2 vCPU-minutes.", "A calculation may also rest on runs that weren't added for it."]}}